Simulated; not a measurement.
{"formula": "TiPd3", "space_group": "P6_3/mmc", "property": "pair of antisites", "of": {"defect": "Pd and Ti on each other's sites", "charge": 0}, "method": {"name": "r²SCAN supercell, relaxed in a fixed cell", "program": "dft", "known_error": "It wasn't checked against measurement; in seven tests a larger cell changed it by up to 0.34 eV, and may change it by more where the two atoms aren't neighbours or leave their sites."}, "notes": ["Two nearby atoms of unlike elements, from among Pd and Ti, were exchanged in a supercell of 48 atoms that repeats every 9.5 Å, and all atoms were relaxed in the fixed cell.", "An element's sites are numbered in the order in which the structure lists them."], "structure": {"cell": {"a": 5.506, "c": 8.993}, "sites": [["Ti", "2a", 0, 0, 0], ["Ti", "2c", "1/3", "2/3", 0.25], ["Pd", "6g", 0.5, 0, 0], ["Pd", "6h", 0.8336, 0.6672, 0.25]], "relaxed_in": "r²SCAN", "starting_structure": "a calculated one from the Materials Project"}, "values": {"energy_to_exchange_two_nearby_atoms_eV": 1.53}, "ground_state": {"method": "r²SCAN", "program": "dft", "energy_above_hull_meV_per_atom": 0, "magnetic_order": "none"}, "notes_on_the_results": {"notes": ["The cheapest pair is Pd2–Ti2 (2.75 Å), whose exchange takes 1.53 eV.", "The mean distance to the atoms that were nearest to each site goes from 2.75 to 2.77 Å with Ti on Pd2's site and from 2.75 to 2.78 Å with Pd on Ti2's site.", "A learned potential (PET-OMat) gave DFT its first guesses, and found no other low minimum by pushing the atoms around this pair, leaving aside any in which it goes back. Also relaxed: Pd1–Ti2 (2.75 Å), 0.15 eV higher; Pd2–Ti1 (2.75 Å), 0.63 eV higher; Pd1–Ti1 (2.75 Å), 0.73 eV higher."]}, "run_times": {"this_property": ["The learned potential PET-OMat, relaxations of a supercell with an antisite pair (48 atoms, 4 defect positions): 23 s on 16 vCPUs (AMD EPYC).", "r²SCAN relaxation in a fixed cell, 8 runs (48 atoms, 25 k-points): from 4.9 min (5 steps) to 31 min (spin-polarised, 5 steps) on 16 vCPUs, summing to 96 min.", "r²SCAN single point, 7 runs: from 24 s (16 atoms, 648 k-points) to 29 min (48 atoms, 6×6×6 k-mesh) on 16 vCPUs, summing to 56 min.", "r²SCAN single point (16 atoms, 75 k-points): 8 s on 4 vCPUs (AMD EPYC).", "Together these used 41 vCPU-hours.", "Its runs, timed or not, include those on the perfect crystal."]}}